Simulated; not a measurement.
{"formula": "BaSi2O5", "space_group": "Pnma", "property": "spin–orbit splittings at the band edges", "method": {"name": "r²SCAN with spin–orbit coupling", "program": "dft", "known_error": "In our tests on 11 semiconductors with no atom heavier than tellurium, r²SCAN's split-off energies were typically 5% under the measured ones (in Carrier and Wei, arXiv:cond-mat/0403409), while its gaps are usually too narrow, and its spin splittings have had only one test against measurement (Sakano et al., arXiv:1205.3005)."}, "notes": ["The bands, and so the gap, were made self-consistent with spin–orbit coupling, with no atom moved.", "The crystal has an inversion, which with time reversal keeps every level twofold, so no band's spins are split.", "Coordinates of k are in the reciprocal axes of the conventional cell.", "The remaining notes are on the crystal's structure and ground state.", "The gap in r²SCAN is typically 20 to 30% too narrow, by our tests."], "values": {"r²SCAN_gap_without_the_coupling_eV": 5.5, "r²SCAN_gap_with_the_coupling_eV": 5.49, "valence_top_at": "near k = (0, 0.47, 0)", "conduction_bottom_at": "Γ", "valence_spin_splitting_meV": 0, "valence_spin_splitting_coefficient_α_eV_Å": 0, "conduction_spin_splitting_meV": 0, "conduction_spin_splitting_coefficient_α_eV_Å": 0}, "structure": {"cell": {"a": 13.557, "b": 7.7, "c": 4.633}, "sites": [["Ba", "4c", 0.0437, 0.25, 0.2152], ["Si", "8d", 0.1834, 0.5481, 0.6378], ["O", "4c", 0.3384, 0.25, 0.0448], ["O", "8d", 0.0865, 0.0375, 0.7619], ["O", "8d", 0.219, 0.0541, 0.3459]], "relaxed_in": "r²SCAN", "starting_structure": "a measured one from the Crystallography Open Database"}, "ground_state": {"method": "r²SCAN", "program": "dft", "energy_above_hull_meV_per_atom": 0, "magnetic_order": "none"}, "notes_on_the_results": {"notes": ["Without the coupling, neither edge is a threefold level that lies clear of the other bands, so no split-off energy is given."]}, "run_times": {"this_property": ["r²SCAN+SOC single point with band energies (32 atoms, 24 k-points, with a search for the band edges): 18 min on 16 vCPUs (Intel Xeon)."]}}